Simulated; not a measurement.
{"material": "A free film of tetragonal (P4₂/nmc) HfO2 with (110) faces, 4 layers of cations thick, at its crystal's own lattice, with 2 × (H2O taken up) on each face of the cell", "series": ["A free film of tetragonal (P4₂/nmc) HfO2 with (110) faces, 4 layers of cations thick, at its crystal's own lattice, with both faces ended alike. What changes is the ending.", "A free film of tetragonal (P4₂/nmc) HfO2 with (110) faces, at its crystal's own lattice, with 2 × (H2O taken up) on each face of the cell. What changes is the thickness.", "A free film of HfO2 with faces that come from the fluorite cube's {100}, 4 layers of cations thick, at its crystal's own lattice, with 2 × (H2O taken up) on each face of the cell. What changes is the phase and its face.", "A free film of a compound in the phase tetragonal (P4₂/nmc) with (110) faces, 4 layers of cations thick, at its crystal's own lattice, with 2 × (H2O taken up) on each face of the cell. What changes is the compound."], "method": "Plane-wave PAW DFT in VASP 6.6.1, with static nuclei and a 600 eV cutoff, on a neutral periodic film of Hf8O20H8 with 14 Å of vacuum and a dipole correction. It was cut from the crystal's r²SCAN+rVV10 structure (indexed on a cell of 3.565, 3.565 and 5.157 Å at 90.0°, 90.0° and 90.0°), with a face of 5.042 × 5.157 Å at 90.0°. Energies are on a 2×2 k-mesh that is shifted off Γ. Levels are on a 2×2 one with Γ, which can miss a band's edge, and so are HSE06's energies, as differences from r²SCAN+rVV10's. One-shot HSE06 is HSE06's energy and levels on r²SCAN+rVV10's orbitals, without self-consistency. There is no vibrational energy, substrate or electrode. The learned potential PET-MAD, with an electrostatic term of ours, relaxed 543 arrangements of a face on 1 cut of the crystal, with the inside held, and then 16 whole films. It also relaxed 1 start made from the forms that like films take at another thickness or strain, in a smaller cell or in a like compound. With steps from PET-MAD, r²SCAN+rVV10 relaxed 1 structure. No larger cell was searched, and no other phase unless this film or a like one fell into it. Every atom was free, with no symmetry. The other functionals' values are single points on that structure and on its crystal's. By our own marks, a film keeps its phase if at most a twentieth of its middle layers' bonds break, as few are new, and as vectors they lie within 0.3 Å of the crystal's on average, and keep 40% of the differences between their lengths. A bond that moves by over 1.2 Å counts as broken.", "known_errors": ["r²SCAN+rVV10's adsorption energies of water, with no vibrations, against 10 heats measured on oxides' powders: 39% off on average (our mark is 25%), and 10 are too large in size; the changes between them are 59% off (mark 50%), and 26 of 33 go the right way. This missed our marks.", "r²SCAN+rVV10's adsorption energies of water and ammonia, with no vibrations, against 6 from thermal desorption off single faces of TiO2 and MgO: 24% off on average (our mark is 25%), and 5 are too large in size; the changes between them are 40% off (mark 50%), and 6 of 6 go the right way. This met our marks.", "r²SCAN+rVV10's surface energies with water, against 7 measured on powders: 62% off on average (our mark is 25%), and 0 are too large in size; the changes between them are 92% off (mark 50%), and 13 of 17 go the right way. This missed our marks.", "The crystals' ionisation energies in HSE06, one-shot or self-consistent, against 9 from photoemission on oxides and GaN: 7% off on average (our mark is 10%), and 3 are too large in size; the changes between them are 71% off (mark 50%), and 24 of 27 go the right way. This missed our marks.", "A search with twice the effort, from another seed, found a lower form, by over 0.02 J/m², in 3 of 34 films with an ending or moved ions that keep their phase. The largest gain was 0.09 J/m², or 8% of their mean surface energy.", "The records give the forms so found, but a film with no such start may have missed as much.", "With hydrogen on the faces, the levels depend on which of several nearly tied arrangements is lowest. In 33 of our first 94 watered films with several forms, those within 0.1 eV of each other differed by over 0.5 eV in the vacuum's step, and by up to 1.9 eV, or 30% of an ionisation energy.", "In PBEsol, Quantum ESPRESSO's energies for each area differ from VASP's by 1.1% on average, in 82 of our bare films.", "On average over the 348 of our bare HfO2 films that had both, one-shot HSE06 differs from self-consistent HSE06 by 0.3% in the energy for each area, +0.05 eV (+0.6%) in the ionisation energy and +0.13 eV (+2.5%) in the gap.", "Another code, our DFT code, with its own PAW files, puts the polar, antipolar and tetragonal crystals' r²SCAN+rVV10 energies over the monoclinic's within 2.1 meV per cation of VASP's, and within 3.5%."], "doubts": ["Some of these results are doubtful; see the notes after them."], "thickness_at_the_crystal's_density_nm": 1.01, "r²SCAN+rVV10_phase": "Of the 48 bonds that its middle has as cut, it has broken 0, and it has made 0 new. As vectors they lie 0.08 Å from the crystal's, and have 96% of the differences between their lengths. The coordination there is 6.4. So it keeps its phase.", "energies": {"about": "The film's energy over that of its crystal and the gases, for the area of its two faces, so it's their mean. The cell takes up 4 H2O, as free molecules at 0 K.", "surface_energy_J_per_m2": {"r²SCAN+rVV10": -0.249, "r²SCAN": -0.284, "PBEsol": -0.328, "LDA": -0.675, "one-shot HSE06": -0.137, "HSE06": -0.14}, "the_compound's_usual_phase": "monoclinic (P2₁/c)", "the_film's_energy_over_that_phase's_crystal_and_the_gases_meV_per_cation": {"r²SCAN+rVV10": 26.9, "r²SCAN": 32.4, "PBEsol": 1.6, "LDA": -159.2, "one-shot HSE06": 99.9, "HSE06": 97.7}, "its_own_crystal's_part_of_that_meV_per_cation": {"r²SCAN+rVV10": 127.8, "r²SCAN": 147.5, "PBEsol": 134.8, "LDA": 114.6, "one-shot HSE06": 155.5, "HSE06": 154.7}, "coverage": "7.69 × (H2O taken up) per nm²", "energy_of_the_change_from_the_bare_film_eV": {"for": "each (H2O taken up)", "r²SCAN+rVV10": -2.246, "r²SCAN": -2.047, "PBEsol": -2.009, "LDA": -2.551, "one-shot HSE06": -1.816, "HSE06": -1.815, "methods_agree_on_the_sign": "yes"}}, "r²SCAN+rVV10_stress": {"about": "The film's stress beyond its crystal's, as the mean of its two faces. It's positive where a face would shrink, and x is along the cell's first axis.", "surface_stress_N_per_m": {"xx": -0.93, "yy": 0.07, "xy": 0.01}}, "levels_eV": {"the_top's_vacuum_over_the_bottom's": {"r²SCAN+rVV10": 0.0, "r²SCAN": 0.0, "PBEsol": 0.0, "LDA": 0.0, "HSE06": 0.0}, "about_the_edges": "Against the vacuum beside each face. The film's own edges are its last filled and first empty levels, wherever in the film they lie. The crystal's edges are those of the bulk, placed by the mean potential at the middle layers' cations, so they leave out surface states and confinement.", "the_film's_own_edges": {"r²SCAN+rVV10": {"top": {"ionisation_energy": 5.87, "electron_affinity": 0.7}, "bottom": {"ionisation_energy": 5.87, "electron_affinity": 0.7}, "gap": 5.17}, "one-shot HSE06": {"top": {"ionisation_energy": 6.63, "electron_affinity": 0.63}, "bottom": {"ionisation_energy": 6.63, "electron_affinity": 0.63}, "gap": 6.0}, "HSE06": {"top": {"ionisation_energy": 6.6, "electron_affinity": 0.71}, "bottom": {"ionisation_energy": 6.6, "electron_affinity": 0.71}, "gap": 5.88}}, "the_crystal's_edges": {"r²SCAN+rVV10": {"top": {"ionisation_energy": 5.83, "electron_affinity": 0.66}, "bottom": {"ionisation_energy": 5.83, "electron_affinity": 0.66}, "gap": 5.17}, "one-shot HSE06": {"top": {"ionisation_energy": 6.54, "electron_affinity": 0.2}, "bottom": {"ionisation_energy": 6.54, "electron_affinity": 0.2}, "gap": 6.34}, "HSE06": {"top": {"ionisation_energy": 6.53, "electron_affinity": 0.29}, "bottom": {"ionisation_energy": 6.53, "electron_affinity": 0.29}, "gap": 6.24}}, "change_in_the_crystal's_ionisation_energy_from_the_bare_film_as_the_faces'_mean": {"r²SCAN+rVV10": -2.52, "one-shot HSE06": -2.52, "HSE06": -2.56, "methods_agree_on_the_sign": "yes"}}, "r²SCAN+rVV10_structure": {"about": "Coordinations are Hoppe's effective ones, with their weighted bond lengths. An anion's charge is Bader's, with its hydrogens'. A face's anions are those down to 1.2 Å under its outer layer of cations.", "space_group_within_0.05_A": "P2_1/c", "its_cut_leaves_two_like_faces": true, "the_crystal": {"coordination": 6.8, "bond_A": 2.143, "bader_charge_e": 2.67, "anions": ["8 O on 4 cations at 2.21 Å, -1.33 e"]}, "layers_of_cations_from_the_top": {"coordination": [7.6, 6.4, 6.4, 7.6], "bond_A": [2.182, 2.126, 2.126, 2.182], "bader_charge_e": [2.7, 2.66, 2.66, 2.7]}, "spacings_between_them_A": [2.522, 2.511, 2.522], "their_changes_from_the_crystal's_percent": [0.0, -0.4, 0.0], "each_face's_anions_and_any_foreign_ones_inside": {"top": ["2 O on 4 cations at 2.22 Å, -1.33 e", "4 OH on 2 cations at 2.21 Å, -0.68 e"], "bottom": ["2 O on 4 cations at 2.22 Å, -1.33 e", "4 OH on 2 cations at 2.21 Å, -0.68 e"]}, "cell_A": [[5.042, 0.0, 0.0], [0.0, 5.157, 0.0], [0.0, 0.0, 25.7]], "fractional_positions": {"H": "0.2609 0.2400 0.7270; 0.2414 0.7400 0.7269; 0.5534 0.9674 0.6986; 0.9492 0.4674 0.6985; 0.0537 0.0336 0.3014; 0.4494 0.5336 0.3014; 0.7614 0.7609 0.2731; 0.7418 0.2610 0.2730", "O": "0.3154 0.1723 0.6938; 0.1871 0.6723 0.6938; 0.6848 0.8315 0.6901; 0.8177 0.3315 0.6901; 0.2346 0.2984 0.6005; 0.2679 0.7984 0.6004; 0.7687 0.7061 0.5976; 0.7339 0.2062 0.5976; 0.2497 0.2023 0.5010; 0.2532 0.7023 0.5010; 0.7499 0.7985 0.4990; 0.7532 0.2985 0.4990; 0.2690 0.2947 0.4024; 0.2341 0.7947 0.4023; 0.7349 0.7024 0.3996; 0.7682 0.2024 0.3995; 0.1851 0.1695 0.3099; 0.3180 0.6695 0.3099; 0.8158 0.8286 0.3062; 0.6874 0.3287 0.3062", "Hf": "0.5086 0.5055 0.6470; 0.9940 0.0055 0.6470; 0.0038 0.4963 0.5489; 0.4992 0.9962 0.5488; 0.5039 0.5045 0.4511; 0.9993 0.0046 0.4511; 0.0089 0.4955 0.3530; 0.4943 0.9954 0.3530"}}, "notes_on_the_results": {"doubts": ["The bare film keeps this phase only while its symmetry is held, and the ending's energy counts from that held film."]}, "run_times": ["a crystal's r²SCAN+rVV10 relaxation in VASP, with steps from PET-MAD (12 atoms): 264 s on 8 vCPUs (AMD EPYC).", "a search of the faces with the learned potential PET-MAD, 5 runs (24 to 36 atoms): 227 to 532 s each on 16 vCPUs (AMD EPYC, Intel Xeon).", "a film's r²SCAN+rVV10 relaxation in VASP, with steps from PET-MAD, 5 runs (24 to 36 atoms): 248 to 1,587 s each on 16 vCPUs (AMD EPYC, Intel Xeon).", "relaxations with the learned potential PET-MAD, 4 runs (24 to 36 atoms): 39 to 57 s each on 8 vCPUs (AMD EPYC, Intel Xeon).", "a film's single points in VASP, in r²SCAN+rVV10, r²SCAN, PBEsol and the LDA, with Bader's charges by critic2, 2 runs (24 to 36 atoms): 320 to 398 s each on 16 vCPUs (AMD EPYC, Intel Xeon).", "a film's one-shot HSE06 single point in VASP, after one in r²SCAN+rVV10, 2 runs (24 to 36 atoms): 171 to 176 s each on 16 vCPUs (AMD EPYC, Intel Xeon).", "a film's HSE06 single point in VASP, after one in r²SCAN+rVV10, 2 runs (24 to 36 atoms): 948 to 1,542 s each on 16 vCPUs (AMD EPYC, Intel Xeon).", "a crystal's single points in VASP, in r²SCAN+rVV10, r²SCAN, PBEsol and the LDA, with Bader's charges by critic2, 2 runs (12 atoms): 212 to 288 s each on 8 vCPUs (AMD EPYC).", "a crystal's one-shot HSE06 single point in VASP, after one in r²SCAN+rVV10, 3 runs (12 atoms): 132 to 157 s each on 8 vCPUs (AMD EPYC).", "a crystal's HSE06 single point in VASP, after one in r²SCAN+rVV10 (12 atoms): 391 s on 16 vCPUs (Intel Xeon).", "a crystal's HSE06 single point in VASP, after one in r²SCAN+rVV10, 2 runs (12 atoms): 583 to 947 s each on 32 vCPUs (AMD EPYC).", "a crystal's r²SCAN+rVV10 relaxation in VASP, with steps from PET-MAD (12 atoms): 473 s on 16 vCPUs (AMD EPYC).", "a crystal's single points in VASP, in r²SCAN+rVV10, r²SCAN, PBEsol and the LDA, with Bader's charges by critic2 (12 atoms): 176 s on 16 vCPUs (AMD EPYC).", "a molecule's r²SCAN+rVV10 relaxation in VASP, and its single points in the other functionals (3 atoms): 457 s on 16 vCPUs (AMD EPYC)."]}